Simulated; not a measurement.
{"formula": "Sr5Si2P", "space_group": "I4/mcm", "property": "magnetic ground state among collinear orders", "method": {"name": "r²SCAN", "program": "dft", "known_error": "On insulators without a U in our tests, it told rightly whether a magnet has a net moment or is an antiferromagnet in 124 of 135, missed measured ordered moments by 0.4 μB on average, and gave an order to 9 of 22 that really have none. Its competing phases and elements may have used any of our builds. Put on one zero, their energies agreed within 0.13 meV per atom in nine of ten, but about one magnetic run in fifty ended in another state."}, "notes": ["The moments are spins alone, and a site's is that within a sphere whose radius is about 0.4 of its atom's shortest bond.", "A label such as Sr2 counts that element's sites, in the structure's order."], "caution": "Some of these results are doubtful; see the notes after them.", "values": {"magnetic_order": "antiferromagnetic", "kind_of_order_is_decided_in_this_method": true, "net_moment_μB_per_formula_unit": 0.0, "site_moments_μB": {"Sr2": [0.04, -0.04], "P": [0.04, -0.04]}, "list_of_orders": [{"order": "the ground state's order (spins opposed in none of the P–Sr2 pairs at 3.38 Å, none of the Sr2–Sr2 pairs at 3.62 Å and all at 4.39 Å)", "energy_meV_per_magnetic_atom": -4.7}, {"order": "spins opposed in 1/4 of the P–Sr2 pairs at 3.38 Å, half of the Sr2–Sr2 pairs at 3.62 Å and half at 4.39 Å", "energy_meV_per_magnetic_atom": -3.4}, {"order": "spins opposed in all of the Sr2–Sr2 pairs at 3.62 Å and all at 4.39 Å", "energy_meV_per_magnetic_atom": -2.5}, {"order": "parallel spins", "energy_meV_per_magnetic_atom": 0}]}, "structure": {"cell": {"a": 8.074, "c": 15.182}, "sites": [["Sr", "4c", 0, 0, 0], ["Sr", "16l", 0.1756, 0.6756, 0.1447], ["Si", "8h", 0.3909, 0.8909, 0], ["P", "4a", 0, 0, 0.25]], "relaxed_in": "r²SCAN", "starting_structure": "a calculated one, made by putting other elements into a structure from the Materials Project or the Crystallography Open Database and relaxing it with the learned potential PET-OMat"}, "ground_state": {"method": "r²SCAN", "program": "dft", "energy_above_hull_meV_per_atom": 28}, "notes_on_the_results": {"notes": ["By their coarse meshes of k-points, the list's energies can be several meV off.", "Spins are parallel out to 4.27 Å, and opposed in all of the Sr2–Sr2 pairs at 4.39 Å and in none of the P–P pairs at 5.71 Å. Each spin is spread over several atoms or lies between them. The spin density's absolute value adds up to 0.92 μB per formula unit, and the moments within atomic spheres, without their signs, to 0.22. The state that counts as parallel spins has a net moment of 0.98 μB per formula unit.", "This is the lowest state found from 14 collinear starts. The list's distances and energies, per magnetic atom, are from rougher runs with fewer k-points, on the structure relaxed from parallel spins. With the full k-points, and relaxed only where that promised a gain, this state lies 4.5 meV per magnetic atom below parallel spins. Relaxing this order promised next to no gain, so its structure is the one to which the parallel start relaxed. Most of the moment lies outside the spheres of the atoms that count as magnetic, so these energies aren't couplings between those atoms' spins. The list leaves out the starts that lost their opposed spins, or that were compared only on other k-points. In the list, the state at 0 is a metal. The atoms that count as magnetic here are 4/5 of the Sr and all of the P."]}}